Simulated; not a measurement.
{"material": "amorphous SiO₂/largely crystalline HfO₂ with an oxide layer of 75% Tc and 25% Zr", "family": "dipole layers between amorphous silica and largely crystalline hafnia", "design": {"dopant": "Tc", "codopant": "Zr", "share": 25}, "added_cations_1e14_per_cm2": {"Tc": 5.44, "Zr": 1.81}, "method": "Learned potentials made this structure. NEP89 quenched the two films, and PET-MAD relaxed them, and then, with every mass set to 25 u, melted the middle of the stack at 5000 K, held it at 3200 K for 4.5 ps, cooled it to 1400 K in 9 ps and then to 100 K, and relaxed it. r²SCAN at 500 eV (PAW, Γ point, dipole correction) then relaxed it for up to 12 steps, towards 0.12 eV/Å. Atoms tagged 0 stayed where the potentials put them, and those tagged 2 moved as one body. The undoped stacks' and crystalline oxides' values were calculated beforehand in the DFT code, with the same PAW files. A threshold shift is the vacuum step of a blank, which is the same stack with a layer of HfO₂, less this stack's. In trials with Tc alone, no chain of bonds joined the silica to the hafnia in 8 of 11 cells. The shift of such a cell is that of two separate faces with the oxide between them, and not of a bonded gate stack.", "check_against_measurements": "This method missed its check: for six elements, differences between mean shifts were 0.32 V off, where 0.25 was allowed and predicting no change gives 0.44. That supports a large change's direction, and not its size. The other quantities are unchecked. No measured shift was compared for Tc. No measured shift was compared for Zr.", "limits": "There is no silicon channel, gate metal or fixed charge, and the layer was put at the interface by hand. The potentials have no explicit long-range electrostatics. PET-MAD's energies favour large dipoles more than r²SCAN's do, so it probably exaggerates differences between layers. The slab's free faces can set its gap. The melt's height is fixed by an assumed volume for each oxide, which the added thickness mostly repeats.", "note": "This is one small glass. Its step scatters from glass to glass by 0.6 to 1.2 V, depending on the layer, so only the mean of many is a prediction. A state's shares are as the DFT code divides it among the atoms, and another division would give other shares.", "zero_of_the_shifts": "The blank only adds HfO₂ to HfO₂, which should shift nothing, yet its vacuum step lies 0.26 ± 0.05 V from that of the stack with no layer, for an unknown cause. So the zero of these shifts is unsure by about that much, and those from the blank were mostly more negative than the measured ones. This layer's mean shift is negative from the blank and positive from the stack with no layer, so the calculation doesn't show which way it moves a threshold.", "r2SCAN": {"vacuum_step_hafnia_less_silica_eV": -1.509, "slab_gap_eV": 1.66, "highest_filled_state_shares": {"O": 0.95, "Si": 0.0, "Hf": 0.05, "Tc": 0.0, "Zr": 0.0}, "lowest_empty_state_shares": {"O": 0.48, "Si": 0.0, "Hf": 0.03, "Tc": 0.49, "Zr": 0.0}, "threshold_shift_V": -0.04, "largest_force_left_eV_per_angstrom": 0.051, "dopants": {"Tc": {"effective_coordination_number": 4.14, "oxygen_bond_angstrom": 1.734, "share_of_its_oxygens_on_Si": 0.15, "share_of_its_oxygens_on_Hf": 0.42}, "Zr": {"effective_coordination_number": 4.72, "oxygen_bond_angstrom": 2.03, "share_of_its_oxygens_on_Si": 0.36, "share_of_its_oxygens_on_Hf": 0.27}}, "Si_O_Si_bridges": 43, "oxygens_on_one_Si": 10, "O_O_bonds": 0}, "structure_from_the_learned_potentials": {"cell_angstrom": [10.5, 10.5, 32.0], "elements": "O O Si O O O O O O O Si O O O Si Si O O Si Si O O Si Si O O Si O Si Si O Si Si Si Si Si O Si Si O Si O Si O O O O O Si O O O O O O Si O O O O O O O Si O O Si O O O O O Hf O O Hf O O O O O Hf Hf Hf O Hf O O O O Hf O O O Hf O O Hf Hf O O O O O O O Hf O O O Hf Hf Hf O O O O O O O O Hf O O O Hf Hf Hf O Hf O Hf O O Hf O O O O Hf Hf Hf O O O Tc O O O O O O O O O O O O Tc O O O Tc O O O Tc O Tc O O Zr Tc Zr O O O", "tags": "010111010010110100001001011111000111000000000101000011110111110111111000211212212211112222212211112211211212211121122121221121121222211211221221111111111111111111111111111111111", "positions_angstrom": [[8.918, 8.432, 8.533], [3.081, 10.232, 12.419], [9.775, 1.052, 7.3], [7.506, 2.29, 10.748], [9.704, 8.4, 10.991], [5.439, 0.641, 11.218], [4.837, 8.443, 8.131], [9.786, 6.633, 13.019], [6.283, 1.078, 8.747], [0.777, 1.049, 6.712], [7.844, 9.327, 14.665], [5.702, 6.305, 5.703], [0.75, 0.307, 11.208], [4.98, 6.638, 10.138], [7.134, 6.383, 6.575], [1.47, 10.308, 12.573], [3.78, 4.45, 5.448], [2.109, 9.531, 5.587], [1.842, 8.138, 6.429], [5.511, 2.351, 8.101], [8.595, 8.888, 13.311], [2.535, 3.349, 7.402], [4.111, 5.93, 6.099], [8.712, 3.375, 10.574], [6.579, 3.515, 7.879], [0.78, 8.894, 12.986], [0.437, 1.435, 10.108], [4.11, 4.392, 14.361], [9.866, 8.196, 12.584], [8.416, 8.678, 10.054], [4.159, 5.885, 7.723], [8.142, 3.76, 7.601], [2.794, 3.078, 8.971], [3.324, 3.118, 13.778], [2.396, 4.711, 11.473], [9.989, 5.11, 12.536], [8.94, 2.442, 7.0], [2.239, 0.499, 6.285], [9.228, 8.556, 6.943], [8.087, 7.658, 6.173], [5.133, 6.892, 8.566], [8.111, 5.044, 6.576], [3.501, 2.99, 6.137], [4.367, 2.756, 9.17], [4.866, 2.257, 6.627], [10.152, 2.656, 10.797], [2.849, 6.98, 5.78], [7.295, 7.645, 10.593], [3.508, 9.333, 8.461], [3.264, 0.193, 7.567], [6.653, 6.576, 8.117], [2.259, 8.384, 7.998], [7.792, 10.16, 10.311], [0.814, 5.028, 11.652], [2.845, 3.318, 12.226], [4.298, 9.984, 11.382], [0.204, 7.961, 6.485], [2.54, 4.408, 9.881], [6.0, 6.444, 12.648], [4.108, 1.996, 16.772], [5.096, 8.655, 11.795], [4.069, 9.841, 16.067], [8.663, 4.085, 9.112], [6.765, 0.906, 10.299], [3.508, 9.76, 9.985], [8.705, 4.534, 11.718], [5.89, 7.322, 11.313], [1.842, 1.893, 9.483], [5.995, 3.505, 18.233], [9.102, 10.183, 6.69], [2.8, 1.732, 5.355], [9.939, 0.973, 8.92], [10.28, 8.016, 26.219], [6.857, 5.617, 20.422], [1.389, 0.968, 22.793], [6.78, 2.768, 26.221], [10.159, 9.952, 20.824], [1.533, 4.061, 26.593], [3.28, 1.292, 24.831], [3.469, 7.88, 14.601], [10.278, 9.267, 24.635], [3.28, 2.766, 26.219], [3.616, 8.801, 22.529], [7.082, 3.938, 22.518], [5.231, 4.987, 22.678], [5.577, 6.75, 21.543], [8.53, 1.622, 26.645], [3.28, 6.543, 24.833], [6.781, 6.542, 24.833], [8.528, 9.311, 26.593], [8.53, 5.43, 25.12], [8.704, 2.661, 18.107], [10.281, 6.545, 24.829], [1.529, 1.62, 26.643], [5.255, 0.819, 15.267], [4.93, 10.404, 23.017], [6.811, 2.019, 15.54], [8.643, 1.409, 21.502], [3.28, 8.017, 26.22], [5.029, 1.62, 26.645], [1.612, 8.716, 22.661], [8.573, 5.104, 22.863], [10.279, 1.294, 24.833], [9.818, 6.311, 16.073], [9.675, 0.014, 18.097], [5.03, 6.87, 26.645], [8.477, 6.957, 20.184], [6.779, 9.266, 24.637], [10.279, 4.018, 24.639], [10.214, 7.829, 18.877], [10.221, 8.7, 22.579], [3.029, 4.84, 22.179], [6.781, 8.015, 26.22], [2.626, 7.525, 17.114], [7.606, 7.917, 15.59], [5.026, 4.061, 26.594], [8.526, 4.062, 26.595], [3.543, 6.713, 21.545], [6.78, 1.293, 24.833], [4.704, 1.164, 19.41], [8.532, 6.87, 26.645], [5.03, 0.18, 25.12], [7.645, 8.411, 19.132], [5.259, 7.814, 23.203], [3.28, 4.017, 24.635], [10.451, 4.728, 21.65], [6.649, 9.466, 22.472], [1.528, 0.181, 25.118], [1.739, 4.502, 20.799], [5.03, 5.431, 25.121], [5.029, 9.311, 26.593], [8.528, 0.182, 25.12], [6.779, 4.016, 24.637], [1.7, 9.698, 18.775], [7.843, 4.041, 19.097], [1.528, 9.311, 26.591], [3.374, 3.54, 18.942], [7.112, 0.124, 20.796], [3.28, 9.265, 24.636], [10.28, 2.766, 26.221], [6.142, 9.63, 19.146], [1.529, 5.431, 25.121], [1.528, 6.87, 26.645], [3.492, 2.674, 21.886], [7.763, 5.849, 17.838], [4.039, 8.047, 16.383], [10.216, 4.173, 13.876], [1.395, 5.385, 23.077], [6.576, 0.331, 17.599], [1.893, 3.069, 14.599], [1.539, 1.713, 20.092], [9.436, 1.817, 13.276], [3.138, 10.322, 21.092], [3.194, 5.91, 12.197], [8.772, 10.26, 15.558], [7.614, 5.108, 15.145], [1.184, 0.889, 13.764], [6.378, 9.912, 14.398], [8.155, 6.31, 16.167], [5.108, 6.669, 15.933], [5.214, 8.718, 20.865], [10.032, 7.043, 21.546], [2.418, 1.351, 21.464], [4.191, 1.78, 13.957], [8.638, 10.193, 22.906], [10.051, 2.81, 21.453], [0.164, 2.4, 14.272], [9.387, 5.104, 19.905], [4.555, 2.521, 18.35], [7.378, 2.947, 20.708], [5.032, 8.424, 17.914], [4.371, 6.263, 13.798], [0.078, 9.494, 19.112], [8.12, 1.27, 16.754], [7.924, 2.244, 23.039], [7.516, 7.735, 21.83], [10.104, 2.156, 15.853]]}, "structure_after_r2SCAN": {"cell_angstrom": [10.5, 10.5, 32.0], "elements": "O O Si O O O O O O O Si O O O Si Si O O Si Si O O Si Si O O Si O Si Si O Si Si Si Si Si O Si Si O Si O Si O O O O O Si O O O O O O Si O O O O O O O Si O O Si O O O O O Hf O O Hf O O O O O Hf Hf Hf O Hf O O O O Hf O O O Hf O O Hf Hf O O O O O O O Hf O O O Hf Hf Hf O O O O O O O O Hf O O O Hf Hf Hf O Hf O Hf O O Hf O O O O Hf Hf Hf O O O Tc O O O O O O O O O O O O Tc O O O Tc O O O Tc O Tc O O Zr Tc Zr O O O", "tags": "010111010010110100001001011111000111000000000101000011110111110111111000211212212211112222212211112211211212211121122121221121121222211211221221111111111111111111111111111111111", "positions_angstrom": [[8.918, 8.432, 8.533], [3.061, 10.293, 12.417], [9.775, 1.052, 7.3], [7.51, 2.292, 10.752], [9.694, 8.385, 10.982], [5.45, 0.62, 11.217], [4.837, 8.443, 8.131], [9.733, 6.657, 13.038], [6.283, 1.078, 8.747], [0.777, 1.049, 6.712], [7.831, 9.38, 14.63], [5.702, 6.305, 5.703], [0.728, 0.332, 11.224], [4.974, 6.644, 10.136], [7.134, 6.383, 6.575], [1.446, 10.324, 12.586], [3.78, 4.45, 5.448], [2.109, 9.531, 5.587], [1.842, 8.138, 6.429], [5.511, 2.351, 8.101], [8.637, 8.976, 13.302], [2.535, 3.349, 7.402], [4.111, 5.93, 6.099], [8.711, 3.382, 10.575], [6.579, 3.515, 7.879], [0.799, 8.875, 12.956], [0.434, 1.447, 10.105], [3.997, 4.467, 14.384], [9.866, 8.212, 12.573], [8.41, 8.689, 10.048], [4.159, 5.885, 7.723], [8.142, 3.76, 7.601], [2.794, 3.078, 8.971], [3.262, 3.16, 13.808], [2.34, 4.745, 11.455], [9.976, 5.143, 12.519], [8.94, 2.442, 7.0], [2.239, 0.499, 6.285], [9.228, 8.556, 6.943], [8.087, 7.658, 6.173], [5.133, 6.892, 8.566], [8.111, 5.044, 6.576], [3.501, 2.99, 6.137], [4.367, 2.756, 9.17], [4.866, 2.257, 6.627], [10.164, 2.685, 10.785], [2.849, 6.98, 5.78], [7.261, 7.694, 10.598], [3.508, 9.333, 8.461], [3.264, 0.193, 7.567], [6.653, 6.576, 8.117], [2.259, 8.384, 7.998], [7.817, 10.181, 10.304], [0.772, 5.14, 11.588], [2.691, 3.369, 12.287], [4.276, 9.996, 11.385], [0.204, 7.961, 6.485], [2.53, 4.402, 9.882], [5.98, 6.457, 12.649], [3.999, 2.085, 16.606], [5.03, 8.644, 11.821], [3.943, 9.916, 15.936], [8.663, 4.085, 9.112], [6.772, 0.909, 10.297], [3.502, 9.763, 9.985], [8.694, 4.54, 11.721], [5.864, 7.341, 11.315], [1.849, 1.89, 9.491], [5.484, 3.749, 18.343], [9.102, 10.183, 6.69], [2.8, 1.732, 5.355], [9.939, 0.973, 8.92], [9.864, 8.211, 26.202], [6.448, 5.873, 20.297], [0.942, 1.134, 22.796], [6.364, 2.963, 26.205], [9.818, 10.045, 20.795], [1.117, 4.256, 26.576], [2.864, 1.488, 24.815], [3.354, 7.93, 14.489], [9.862, 9.462, 24.619], [2.864, 2.962, 26.203], [3.22, 8.999, 22.506], [6.66, 4.113, 22.523], [4.821, 5.189, 22.617], [5.18, 6.964, 21.477], [8.114, 1.817, 26.629], [2.864, 6.739, 24.817], [6.365, 6.738, 24.816], [8.113, 9.506, 26.577], [8.114, 5.626, 25.104], [8.296, 2.754, 18.179], [9.865, 6.74, 24.813], [1.113, 1.815, 26.627], [5.258, 0.864, 15.229], [4.545, 10.604, 22.993], [6.8, 2.106, 15.446], [8.24, 1.62, 21.483], [2.864, 8.212, 26.204], [4.614, 1.816, 26.628], [1.209, 8.913, 22.64], [8.145, 5.288, 22.829], [9.864, 1.489, 24.816], [9.663, 6.162, 16.076], [9.555, 0.174, 18.089], [4.615, 7.066, 26.629], [8.094, 7.151, 20.181], [6.363, 9.461, 24.62], [9.863, 4.213, 24.622], [9.914, 7.945, 18.866], [9.821, 8.869, 22.59], [2.618, 5.077, 22.136], [6.365, 8.211, 26.204], [2.438, 7.64, 16.974], [7.58, 7.921, 15.48], [4.61, 4.257, 26.577], [8.111, 4.258, 26.579], [3.14, 6.955, 21.521], [6.364, 1.489, 24.817], [4.412, 1.23, 19.248], [8.116, 7.065, 26.629], [4.614, 0.376, 25.104], [7.375, 8.618, 19.088], [4.87, 8.021, 23.149], [2.864, 4.212, 24.619], [10.057, 4.933, 21.609], [6.251, 9.672, 22.426], [1.113, 0.376, 25.101], [1.348, 4.746, 20.742], [4.614, 5.626, 25.104], [4.613, 9.506, 26.577], [8.113, 0.377, 25.104], [6.364, 4.211, 24.621], [1.484, 9.718, 18.904], [7.437, 4.205, 19.07], [1.112, 9.506, 26.575], [2.777, 3.389, 18.683], [6.761, 0.319, 20.735], [2.864, 9.46, 24.62], [9.864, 2.962, 26.205], [5.838, 9.805, 19.05], [1.113, 5.626, 25.104], [1.113, 7.066, 26.629], [3.014, 2.897, 21.833], [7.429, 5.875, 17.644], [3.88, 8.138, 16.284], [10.278, 4.201, 13.842], [0.982, 5.562, 23.053], [6.337, 0.42, 17.42], [1.868, 2.992, 14.691], [1.038, 1.839, 20.086], [9.398, 1.874, 13.275], [2.767, 10.582, 21.11], [3.18, 5.932, 12.147], [8.69, 10.288, 15.61], [7.467, 5.124, 14.946], [1.088, 0.841, 13.818], [6.361, 9.949, 14.343], [8.004, 6.273, 16.025], [4.985, 6.772, 15.896], [4.858, 8.935, 20.798], [9.65, 7.213, 21.542], [1.944, 1.556, 21.458], [4.196, 1.858, 13.922], [8.247, 10.386, 22.876], [9.656, 3.014, 21.449], [0.127, 2.415, 14.286], [8.963, 5.284, 19.875], [4.172, 2.601, 18.228], [6.967, 3.164, 20.708], [4.783, 8.53, 17.872], [4.314, 6.316, 13.754], [-0.161, 9.584, 19.126], [8.016, 1.359, 16.729], [7.51, 2.416, 23.024], [7.12, 7.925, 21.807], [9.984, 2.238, 15.856]]}, "run_times": ["melt and quench of 2 cells with the learned potential PET-MAD, 64 runs (177 atoms): 2,389 to 5,946 s each on 4 vCPUs (AMD EPYC, Intel Xeon).", "r²SCAN relaxation, 128 runs (177 atoms): 175 to 1,146 s each on 16 vCPUs (AMD EPYC, Intel Xeon).", "HSE06 single point, 2 runs (177 atoms): 829 to 1,433 s each on 16 vCPUs (AMD EPYC, Intel Xeon)."]}